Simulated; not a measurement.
{"film": "amorphous La₂O₃", "guest": "K", "method": "Plane-wave PAW DFT in our DFT code, at Γ, in fixed periodic cells with one added atom of the guest. Many starts were proposed by a learned potential, and r²SCAN found every structure here, with a cutoff of 330 eV, coarse grids and a held total spin. Energies are single points at those structures, with a free spin and the program's search for lower electronic states, in r²SCAN, r²SCAN+rVV10 and PBEsol at 570 eV, and in HSE06 and DD-PBE0 at 510 eV. (The cutoffs are smooth, and the program's warnings quote their upper ends, 10% higher.) Another method may prefer another site, spin or path than r²SCAN's. DD-PBE0 is PBE0 with 1/ε∞ of exact exchange, here 0.24. A full shell with a wide gap was tested for a magnetic state only in r²SCAN. There is no spin–orbit coupling, and no thermal or zero-point term. A cell's highest filled and lowest empty Kohn–Sham levels are given where they lie at the guest, shifted for its images, which can put them outside the gap.", "cells": "The film is modelled by 6 periodic cells, with no surface, which were chosen from 9 for a low energy and a wide gap. First the learned potential PET-MAD-S 1.6 quenched them from the melt at a median rate of about 400 K/ps, with springs to keep hot anions from pairing. r²SCAN, in an earlier build of our DFT code, then aged each by keeping whichever of over 100 local disturbances lowered it, and r²SCAN+rVV10 relaxed it to zero stress. This record uses 2 of them. Cell 2 is left out, as its film partly crystallised during the searches.", "check_against_measurements": "We found no measured energy of solution or charge level to check these against. Ten ions' bonds in silica, two silicate glasses and As₂Se₃ were a mean of 3.7% from those in X-ray absorption, and mostly too long, which missed our mark of 3%. The measured ions have compensating charges nearby, which these lack, and six are in a glass of another composition.", "known_errors": "Cells scatter by a median 0.14 eV, and in 10 trials another seed's first search moved the stablest energy by a mean of 0.15 eV (each about 6% of a typical one), and at worst by 0.65 eV. In cells four times as large, 9 energies at charge +1 moved by a mean of 0.02 eV (about 1%), 16 at +2 by 0.10 eV (2%), and 10 at higher charges by 0.25 eV (5%), and at worst by 0.53 eV. About a tenth of charged sites have a potential that is centred away from the guest, and can be further off. VASP's r²SCAN, at the same structures, differed from 21 energies of solution by a mean of 0.04 eV (1.5%). A search twice as hard found a site over 0.1 eV lower for 16 of 81 charges, and ended that much higher for 3. Real films have rarer and deeper sites, and other defects, than a few small cells do, and their density may differ.", "film_alone": {"atoms_in_a_cell": {"La": 42, "O": 63}, "density_g_per_cm3": 6.2, "r²SCAN_permittivity_at_Γ_as_a_median_of_three_cells": {"static": 26.45, "optical": 4.24}, "gap_at_Γ_eV": {"r²SCAN": 3.77, "r²SCAN+rVV10": 3.68, "PBEsol": 3.3, "HSE06": 4.79, "DD-PBE0": 5.44}}, "definitions": "An energy of solution is that of moving one atom from its own crystal (bcc K, relaxed in each semilocal method on a dense mesh), or from the vacuum, to the lowest site found in a cell. Any electrons go to or from the middle of that method's gap. A real contact sets another Fermi level, and each eV higher adds the charge × 1 eV, so a negative energy needn't mean that the metal dissolves. A charge is the whole cell's, and needn't be the guest's oxidation state. Its images are corrected by Kumagai and Oba's scheme. Charges from 0 to +1 were tried. A learned potential relaxed over 100 starts in a cell, in its voids and its bonds, and at each charge r²SCAN relaxed the lowest few and some others. The guest replaces no atom, so a slow reaction with the film could end lower. A charge has values only if r²SCAN leaves no loose electron, hole or spin in the film in at least half of the cells, though the film's own bonds may take up or give a pair of electrons. A level under 0 or over the gap lies in a band. Two of the film's atoms count as bonded up to 0.33 Å over their covalent radii's sum, unless both are Si, Ge, B or P and they share two or more N, O or C neighbours. A bond is listed as broken or made only if their distance also changes by over 0.5 Å, and a metal's contacts with metals, Si or Ge aren't listed.", "stablest_charge_at_mid-gap": {"r²SCAN": "+1", "r²SCAN+rVV10": "+1", "PBEsol": "+1", "HSE06": "+1", "DD-PBE0": "+1"}, "its_mean_energy_of_solution_eV": {"from_its_crystal": {"r²SCAN": -0.83, "r²SCAN+rVV10": -1.11, "PBEsol": -0.97}, "from_the_free_atom": {"r²SCAN": -1.67, "r²SCAN+rVV10": -2.03, "PBEsol": -1.9, "HSE06": -1.63, "DD-PBE0": -1.64}}, "references'_moments_μB": {"the_free_atom": 1.0}, "methods_agree_on": {"the_sign_from_its_crystal": true, "the_sign_from_the_free_atom": true}, "by_charge": {"+1": {"mean_from_its_crystal_eV": {"r²SCAN": -0.83, "r²SCAN+rVV10": -1.11, "PBEsol": -0.97}, "mean_from_the_free_atom_eV": {"r²SCAN": -1.67, "r²SCAN+rVV10": -2.03, "PBEsol": -1.9, "HSE06": -1.63, "DD-PBE0": -1.64}, "r²SCAN_lowest_sites": {"cell 1": {"from_its_crystal_eV": -0.73, "charge_correction_in_that_eV": 0.1, "film's_bonds_changed": {"broken": {"La–O": 16}, "made": {"La–O": 19}}, "neighbours_Å": "O 2.54, O 2.59, O 2.65, O 3.12, O 3.23, O 3.27, La 3.59", "guest's_Bader_charge_e": 0.82, "cell's_moment_μB": 0, "atoms_within_3.6_Å_of_the_guest_xyz": "O 2.03 -0.69 1.35; O -2.55 0.43 -0.11; O -0.05 1.77 -1.98; O -0.77 0.23 3.01; O 1.08 -2.79 -1.21; O 2.99 0.86 -1.00; La -2.09 2.71 -0.98; La 2.60 -1.18 -2.18"}, "cell 3": {"from_its_crystal_eV": -0.92, "charge_correction_in_that_eV": 0.1, "film's_bonds_changed": "none", "neighbours_Å": "O 2.45, O 2.65, O 2.68, O 2.81, O 3.14, La 3.23, La 3.25", "guest's_Bader_charge_e": 0.8, "cell's_moment_μB": 0, "atoms_within_3.6_Å_of_the_guest_xyz": "O 0.67 -1.60 1.73; O -1.64 2.07 -0.19; O 1.81 1.92 0.49; O -1.76 -1.64 -1.45; O 1.72 -0.89 -2.48; La -2.37 0.66 -2.10; La 2.84 0.83 -1.34; O -0.92 1.77 2.84; O -2.64 -0.76 2.23; La 0.04 3.32 1.29"}}}}, "charges_with_no_value": {"0": "In r²SCAN an electron lies in the film, away from the guest, in most or all of the cells."}, "notes_on_the_results": {"doubts": ["At charge +1 in cell 1, a site that was lower only by the film's own settling was passed over."]}, "run_times": ["the guest's starting places, by geometry alone, 2 runs: 9 to 10 s each on 4 vCPUs (AMD EPYC).", "relaxations with a learned potential, and not DFT, 8 runs (106 atoms): 4 to 45 s each on one shared H100.", "relaxations at each charge, in r²SCAN at the searches' cutoff, in our DFT code, 2 runs (106 atoms): 1,217 to 1,625 s each on 8 vCPUs (AMD EPYC).", "single points in r²SCAN, then r²SCAN+rVV10, then PBEsol, with the search for lower states, in our DFT code, 4 runs (105 to 106 atoms): 85 to 362 s each on 8 vCPUs (AMD EPYC, AMD EPYC 9755).", "single points in HSE06, then DD-PBE0, with the search for lower states, in our DFT code, 3 runs (105 to 106 atoms): 14 to 15 s each on one H200.", "relaxations at each charge, in r²SCAN at the searches' cutoff, in our DFT code: 7 s on 4 vCPUs (Intel Xeon).", "relaxations of the film with the guest taken out, in r²SCAN at the searches' cutoff, in our DFT code, 3 runs (105 atoms): 202 to 481 s each on 4 vCPUs (AMD EPYC, Intel Xeon).", "single points in r²SCAN, with the search for lower states, in our DFT code, 2 runs (105 atoms): 59 to 117 s each on 8 vCPUs (AMD EPYC, AMD EPYC 9755).", "single points in HSE06, then DD-PBE0, with the search for lower states, in our DFT code (106 atoms): 23 s on one H100.", "the free atom in r²SCAN, in our DFT code (1 atoms): 40 s on 8 vCPUs (AMD EPYC).", "the free atom in r²SCAN+rVV10, in our DFT code (1 atoms): 37 s on 8 vCPUs (AMD EPYC).", "the free atom in PBEsol, in our DFT code (1 atoms): 19 s on 8 vCPUs (AMD EPYC).", "the free atom in HSE06, in our DFT code (1 atoms): 25 s on 8 vCPUs (AMD EPYC).", "the free atom in DD-PBE0, in our DFT code (1 atoms): 29 s on 8 vCPUs (AMD EPYC).", "the guest's own crystal, relaxed in r²SCAN, in our DFT code (1 atoms): 12 s on 8 vCPUs (AMD EPYC).", "the guest's own crystal, relaxed in r²SCAN+rVV10, in our DFT code (1 atoms): 15 s on 8 vCPUs (AMD EPYC).", "the guest's own crystal, relaxed in PBEsol, in our DFT code (1 atoms): 11 s on 8 vCPUs (AMD EPYC)."]}